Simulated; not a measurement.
{"formula": "Mg5Ga4Ge", "space_group": "P4/mmm", "property": "optical response and colour of a metal", "method": {"name": "r²SCAN", "program": "our DFT code", "known_error": "In our tests on 21 metals, its reflectance near 633 nm missed the measured one by 4 percentage points in the median, but by 19 to 28 in copper, TiN and AuAl₂, and in an earlier test by 38 in VN."}, "notes": ["The spectrum is that of independent particles, without local fields or spin–orbit coupling. The free electrons' damping isn't calculated, but taken as 0.1 eV. The transitions between bands are smeared by 0.1 eV, and their lifetimes, which would smooth peaks and dips, are left out.", "A reflectance is a flat surface's at normal incidence, and the colour is that of its mirror reflection in daylight. They and ε are means over polarisations. The film is free-standing and has that mean ε, and the sunlight is AM1.5G. The sphere is far smaller than the wavelength, and a value for a range is a mean over photon energy. The dip is the lowest clear local minimum from 390 to 750 nm, and its place is only rough.", "The lowest plasmon is taken as the first energy at which ε₁ rises through zero with an ε₂ under 2, or under 5 if that zero is sharp. The strongest peak of energy loss can lie far higher. Over 8 eV ε₁ often grazes zero, so the plasmon can be many eV wide, and another zero could have counted. Its energy hasn't been tested against measurement."], "structure": {"cell": {"a": 3.056, "c": 19.834}, "sites": [["Mg", "1a", 0, 0, 0], ["Mg", "2g", 0, 0, 0.2006], ["Mg", "2g", 0, 0, 0.4007], ["Ga", "2h", 0.5, 0.5, 0.1002], ["Ga", "2h", 0.5, 0.5, 0.3007], ["Ge", "1d", 0.5, 0.5, 0.5]], "relaxed_in": "r²SCAN", "starting_structure": "a calculated one from the Alexandria database"}, "values": {"unscreened_plasma_energy_of_free_electrons_eV": 9.19, "least_unscreened_plasma_energy_over_polarisations_eV": 7.6, "polarisation_of_plasmon_and_onset": "across c", "lowest_plasmon_eV": 13.45, "interband_onset_eV": null, "reflectance_percent": {"450 nm": 73, "550 nm": 76, "633 nm": 69, "650 nm": 76}, "permittivity_at_633_nm": {"ε1": -17, "ε2": 5.2}, "dip_in_reflectance": {"wavelength_nm": 490, "reflectance_percent": 58}, "interband_ε2": {"0.5 eV": 57, "0.75 eV": 19, "1 eV": 48, "1.25 eV": 17, "1.5 eV": 8.6, "2 eV": 4.5, "3 eV": 13, "5 eV": 3.3}, "plasmonic_quality_−ε1/ε2_at_633_nm": 3.2, "colour_CIELAB": {"L*": 88, "a*": 4, "b*": 1, "C*": 4}, "sunlight_absorbed_by_an_opaque_piece_percent": 16, "daylight_through_a_10_nm_film_percent": 27, "width_of_hyperbolic_range_eV": 0.1, "absorption_of_a_small_sphere_in_water_um2_per_um3": {"400 to 700 nm": 10, "700 to 1350 nm": 1.1}, "mean_interband_ε2_from_800_to_2500_nm": 26}, "ground_state": {"method": "r²SCAN", "program": "our DFT code", "energy_above_hull_meV_per_atom": 111, "magnetic_order": "none"}, "repeats": [{"of": "a metal's optical spectrum", "report": ["Where the record gives no value, any figure that this repeat has for it isn't a value either.", "Optical spectrum by independent particles, in VASP with r²SCAN, on the structure that r²SCAN relaxed in our DFT code, without local fields or spin–orbit coupling. It takes from our DFT code what the highest bands add to ε₁. The free electrons' damping isn't calculated, but taken as 0.1 eV. VASP smears the transitions by 0.17 eV, against 0.1 in our DFT code, so more of the lowest ones' absorption can show at 0.5 eV. VASP's usual k-meshes left some of the spectrum's values unsettled, so they are all from a denser run.", "The free electrons' plasma energy is 9.28 eV (10.2 across c and 7.1 along c). The plasmon is given for light polarised across c, where the crystal conducts best. With the other transitions, the lowest plasmon lies at 13.74 eV, where that polarisation's ε₁ rises through zero and ε₂, with the free electrons' part, is 0.09.", "The transitions between bands give a mean ε₂ of 73 at 0.5 eV, 47 at 1 eV, 8.8 at 2 eV, 11 at 3 eV and 2.8 at 5 eV. Up to 8 eV, it has peaks of 52 at 0.9 eV, 25 at 2.6 eV and 5.7 at 4.4 eV. For light polarised across c, their ε₂ is already over 1 at 0.3 eV, the lowest energy that is looked at, so no onset is given. A clear window, in which it stays under 1 just above the plasmon, is looked for only where the plasmon lies under 5 eV.", "At 633 nm (1.96 eV) the mean ε is −20 + 9.7i, so that −ε₁/ε₂ is 2.0, and a flat surface reflects 73%, as a mean over polarisations. By axis, ε is −31 + 9.5i across c and 2.8 + 10i along c. By axis it reflects 90% across c and 38% along c, a contrast of 52 points.", "It reflects 74% at 450 nm, 75% at 550 nm and 73% at 650 nm, with a dip to 62% at 512 nm. In daylight that is a lightness L* of 88, with a* = 6 (red is positive and green negative) and b* = 0 (yellow is positive and blue negative), for a chroma of 6.", "An opaque piece absorbs 16% of sunlight (AM1.5G), and a free film 10 nm thick, with its ε averaged over directions, would pass 27% of daylight.", "A sphere of it in water, far smaller than the wavelength, has a cross-section for absorption, in μm² for each μm³, of 9.9 from 400 to 700 nm and 1.1 from 700 to 1350 nm, as means over photon energy. Between 0.5 and 5 eV its most prominent peak is at 4.32 eV, where it is 48 and ε is −7.0 + 5.1i for the polarisation that absorbs most. By 5 eV it has risen further, to 69. The sphere's plasmon needs ε₁ near −3.5 and a small ε₂.", "From 800 to 2500 nm the transitions between bands give a mean ε₂ of 27. Within that range their ε₂ is 73 at 0.5 eV, 28 at 0.75 eV, 47 at 1 eV, 7.2 at 1.25 eV and 8.3 at 1.5 eV.", "From 1.92 eV to 2.16 eV, ε₁ is negative for one polarisation and positive for another, and that is the widest of several such stretches. But to count as hyperbolic it has to be larger in size than ε₂ in both, and no such range is 0.05 eV wide. Within that stretch it comes nearest at 2.00 eV, where ε is −29 + 8.2i across c and 5.0 + 13i along c.", "These values are from the mean of the spectra on several k-meshes, whose plasma energies are 9.3, 9.3 and 9.3 eV."]}], "notes_on_the_results": {"notes": ["The free electrons' plasma energy is 9.19 eV (9.9 across c and 7.6 along c). The plasmon is given for light polarised across c, where the crystal conducts best. With the transitions between bands, the lowest plasmon lies at 13.45 eV, where that polarisation's ε₁ rises through zero and ε₂, with the free electrons' part, is 0.09. By axis, the lowest plasmons are: none under 8 eV across c and 1.93 eV along c.", "Up to 8 eV, the mean ε₂ of the transitions between bands has local peaks of 48 at 1.0 eV and 25 at 2.7 eV. For light polarised across c, the ε₂ of the transitions between bands is already over 1 at 0.3 eV, the lowest energy that is looked at, so no onset is given. A clear window, in which it stays under 1 just above the plasmon, is looked for only where the plasmon lies under 5 eV.", "At 633 nm, by axis, ε is −26 + 5.6i across c and 2.4 + 4.3i along c. Depending on the polarisation, it reflects 93% across c and 22% along c, a contrast of 71 points.", "Between 0.5 and 5 eV, a small sphere of it in water absorbs with its most prominent peak at 1.89 eV, where its cross-section for each volume is 16 μm² per μm³ and ε is −3.4 + 4.4i for the polarisation that absorbs most. By 5 eV that cross-section has risen further, to 68. The sphere's plasmon needs ε₁ near −3.5 and a small ε₂.", "From 1.98 eV to 2.08 eV the crystal is hyperbolic: ε₁ is negative for one polarisation and positive for another, and in both larger in size than ε₂. The loss matters least at 2.04 eV, where ε is −22 + 5.7i across c and 13 + 8.9i along c. Its lower end is set by the positive ε₁, and just beyond it ε is 3.8 + 4.6i along c. Its upper end is set by the positive ε₁, and just beyond it ε is 18 + 19i along c."]}, "run_times": {"this_property": ["Our DFT code, r²SCAN single point with independent-particle optics (10 atoms, 392 k-points, 117 bands, k·p interpolation between the k-points): 2.3 min on 4 vCPUs (AMD EPYC)."]}}